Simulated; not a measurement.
{"formula": "Ca2MgFe(CO3)4", "space_group": "P-1", "property": "refractive index and optical absorption", "method": {"name": "r²SCAN+U by independent particles, moved to HSE06's gap, without excitons, local fields, phonons or spin–orbit coupling", "program": "dft", "known_error": "We have no test on magnets, and in our tests on 54 other crystals with direct gaps over 1.2 eV, it missed the refractive index measured below the gap by 3% on average."}, "notes": ["In a magnet one shift for all transitions is crude, and those within an ion's own shell, which colour many such crystals, are missing.", "The onsets share the error of HSE06's gap. In our tests on 44 magnetic insulators of 3d metals, HSE06 missed the measured gap, mostly an edge of absorption, by 0.7 eV on average, and was usually too wide.", "Coordinates of k are in the reciprocal axes of the conventional cell.", "The remaining notes are on the crystal's structure and ground state.", "In our tests on oxides, the gap in r²SCAN with a U missed measured ones by 0.5 eV on average, and was about as often too wide as too narrow.", "r²SCAN+U can choose the wrong magnetic order, or give one to a crystal that really has none."], "caution": "The crystal's structure or ground state is in some doubt; see the notes after the results.", "structure": {"cell": {"a": 4.834, "b": 6.027, "c": 7.738, "alpha": 106.51, "beta": 90.07, "gamma": 90.61}, "sites": [["Ca", "1a", 0, 0, 0], ["Ca", "1h", 0.5, 0.5, 0.5], ["Mg", "1b", 0, 0, 0.5], ["Fe", "1e", 0.5, 0.5, 0], ["C", "2i", 0.0019, 0.4863, 0.755], ["C", "2i", 0.5004, 0.0125, 0.7413], ["O", "2i", 0.1137, 0.3449, 0.6172], ["O", "2i", 0.1543, 0.6169, 0.8805], ["O", "2i", 0.2355, 0.0032, 0.2737], ["O", "2i", 0.2624, 0.4963, 0.2351], ["O", "2i", 0.342, 0.8876, 0.6172], ["O", "2i", 0.3928, 0.1472, 0.8848]], "relaxed_in": "r²SCAN+U (U = 2.5 eV on Fe)", "starting_structure": "a calculated one from the Materials Project"}, "values": {"refractive_index_at_long_wavelengths": 1.69, "electronic_permittivity": 2.85, "refractive_index_at_589_nm": 1.71, "refractive_index_at_589_nm_by_polarisation": {"at 28° from b": 1.56, "at 30° from a": 1.77, "at 52° from c": 1.78}, "birefringence_at_long_wavelengths": 0.2, "birefringence_at_589_nm": 0.212, "abbe_number": 53, "onset_of_direct_absorption_at_1_per_μm_eV": 5.85, "onset_above_band_gap_eV": 1.96, "onset_of_direct_absorption_at_10_per_μm_eV": 6.5, "direct_absorption_at_589_nm_per_μm": 0, "efficiency_of_an_ideal_solar_cell_0.5_μm_thick_by_direct_absorption_percent": 0.0}, "ground_state": {"method": "r²SCAN+U", "program": "dft", "energy_above_hull_meV_per_atom": 1, "magnetic_order": "ferromagnetic", "kind_of_order_is_decided_in_this_method": false}, "notes_on_the_results": {"notes": ["Every transition is moved up by 0.64 eV, which makes the least direct gap 3.89 eV, as in HSE06. That is also its band gap.", "The transition across r²SCAN+U's least direct gap, at the zone-boundary point k = (0, 0.5, −0.5), is forbidden or nearly so: its Kane energy 2|p|²/m is under 0.01 eV. No transition at that point up to 3.0 eV higher has a mean Kane energy of 1 eV.", "Direct absorption that is under 1 per μm, but can still matter in a thick piece, begins at the least direct gap of 3.89 eV.", "Some polarisation reaches 1 per μm at 4.06 eV, and each has done so by 5.88 eV. But they don't all reach it at once until 6.03 eV.", "Up to 11 eV, the mean ε₂, smoothed, has a peak of 3.6 at 8.3 eV.", "The remaining notes are on the crystal's structure and ground state.", "The magnetic order is undecided, since the lowest states are too close to rank with confidence.", "The gap depends on the order: in r²SCAN+U and on the same k-points, another state, with opposed spins and no net moment, has a gap that is 0.09 eV wider."]}, "run_times": {"this_property": ["HSE06 single point with band energies (20 atoms, 24 k-points, bands at 4 k-points, spin-polarised): 62 s on 16 vCPUs (AMD EPYC).", "r²SCAN+U single point with independent-particle optics, 2 runs (20 atoms, 192 k-points, spin-polarised): 1.9 min (1 k-point for the optics, 45 empty bands) and 22 min (67 empty bands) on 16 vCPUs (AMD EPYC).", "Together these used 6.7 vCPU-hours."]}}